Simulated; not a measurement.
{"film": "amorphous Si₂N₂O", "guest": "Sb", "charge": "0", "method": "Plane-wave PAW DFT in our DFT code, at Γ, in fixed periodic cells with one added atom of the guest. Many starts were proposed by a learned potential, and r²SCAN found every structure here, with a cutoff of 330 eV, coarse grids and a held total spin. Energies are single points at those structures, with a free spin and the program's search for lower electronic states, in r²SCAN, r²SCAN+rVV10 and PBEsol at 570 eV, and in HSE06 and DD-PBE0 at 510 eV. (The cutoffs are smooth, and the program's warnings quote their upper ends, 10% higher.) Another method may prefer another site, spin or path than r²SCAN's. DD-PBE0 is PBE0 with 1/ε∞ of exact exchange, here 0.3. A full shell with a wide gap was tested for a magnetic state only in r²SCAN. There is no spin–orbit coupling, and no thermal or zero-point term. A cell's highest filled and lowest empty Kohn–Sham levels are given where they lie at the guest, shifted for its images, which can put them outside the gap.", "cells": "The film is modelled by 6 periodic cells, with no surface, which were chosen from 32 for a low energy, a wide gap and few dangling bonds. First the learned potential PET-MAD-S 1.6 quenched 1 from the melt at a median rate of about 60 K/ps, with springs to keep hot anions from pairing; learned NEP potentials quenched 5 from the melt at a median rate of about 4 K/ps and a chosen density, with springs against gas molecules, and the learned PET-MAD-S 1.6 annealed those. r²SCAN, in an earlier build of our DFT code, then aged each by keeping whichever of over 100 local disturbances lowered it, and r²SCAN+rVV10 relaxed it to zero stress. This record uses 3 of them.", "check_against_measurements": "This film and charge haven't been checked. In the method's main check, which it missed, singly charged ions' barriers in SiO₂ and As₂Se₃ were about a quarter too low. Six looser comparisons were from 56% too low to 31% too high, and four disputed or doubtful measurements were missed by factors of 2 to 9.", "known_errors": "Cells' barriers scatter by a median 21% of their mean. A missed chain leaves a barrier too high, and a missed site too low. Searched twice as hard from another seed, 11 barriers under 2.8 eV moved by a mean of 7% (37% at worst). Higher ones are usually too high: 11 moved by a mean of 12% (39% at worst), mostly downwards. The RPA, at r²SCAN's structures, differed from 113 full shells' barriers by a mean of 4%, and VASP's r²SCAN from 14 barriers by 1%. In cells four times as large, 9 barriers at charge +1 moved by a mean of 1.4%, and 3 other saddles weren't found again. Real films have rarer and deeper traps, and other defects, than a few small cells do.", "film_alone": {"atoms_in_a_cell": {"N": 44, "O": 22, "Si": 44}, "density_g_per_cm3": 2.84, "r²SCAN_permittivity_at_Γ_as_a_median_of_three_cells": {"static": 6.3, "optical": 3.3}, "gap_at_Γ_eV": {"r²SCAN": 3.74, "r²SCAN+rVV10": 3.68, "PBEsol": 3.19, "HSE06": 4.68, "DD-PBE0": 5.89}, "flaws_summed_over_these_cells": {"O with 3 bonds": 1, "Si with 5 bonds": 1, "N with 4 bonds": 1, "N with 2 bonds": 1}}, "definitions": "A cell's barrier is the highest top on the lowest chain of hops found that takes the guest from its lowest site to a site at least 10 Å away, and counts from the lowest site. The search, in r²SCAN, pulled the guest from the low sites in many directions, ran elastic bands between some of them, converged the saddles that mattered, and relaxed to both sides of each. The other methods were run only at the first site and r²SCAN's one or two highest tops, so they can miss their own highest. It's that atom's own barrier, with no field and no other defect. The charge is the whole cell's, and the barrier has no correction for its images. The film's strain energy is that of its atoms as they stand, with the guest taken away, over the untouched film. Its lasting change compares the last site with the first, each emptied and relaxed. Two of the film's atoms count as bonded up to 0.33 Å over their covalent radii's sum, unless both are Si, Ge, B or P and they share two or more N, O or C neighbours. A bond is listed as broken or made only if their distance also changes by over 0.5 Å, and a metal's contacts with metals, Si or Ge aren't listed.", "this_charge's_mean_energy_over_the_stablest_at_mid-gap_eV": {"r²SCAN": 0.0, "HSE06": 0.08}, "mean_barrier_eV": {"r²SCAN": 3.88, "r²SCAN+rVV10": 3.9, "PBEsol": 3.53, "HSE06": 3.75, "DD-PBE0": 3.76}, "methods_spread_percent_of_r²SCAN's": 10, "methods_agree_on_the_cells'_order": true, "rates": {"about": "log₁₀ of the rate a second of such a move, from each method's mean barrier, with an assumed prefactor of 10¹³ a second, no field, and the film and the charge unchanged. An error of 0.2 eV is 1.5 powers of ten at 400 °C.", "100 °C": {"r²SCAN": -39.4, "r²SCAN+rVV10": -39.7, "PBEsol": -34.7, "HSE06": -37.6, "DD-PBE0": -37.8, "r²SCAN's_slowest_and_fastest_cells": [-49.3, -30.3]}, "400 °C": {"r²SCAN": -16.0, "r²SCAN+rVV10": -16.2, "PBEsol": -13.4, "HSE06": -15.1, "DD-PBE0": -15.2, "r²SCAN's_slowest_and_fastest_cells": [-21.6, -11.0]}}, "by_cell": {"cell 1": {"search": "7 paths that a learned potential proposed, 387 pulls (37 of them drawing together atoms of the film that had lost a bond) and 16 bands met 64 sites and 24 converged saddles, in 11,344 force calls, of which the last 7,381 gained little or nothing.", "barrier_eV": {"r²SCAN": 3.21, "r²SCAN+rVV10": 3.21, "PBEsol": 2.99, "HSE06": 3.15, "DD-PBE0": 3.18}, "r²SCAN": {"lowest_site": {"film's_bonds_changed": {"broken": {"Si–N": 1}}, "neighbours_Å": "N 2.02, Si 2.52", "guest's_Bader_charge_e": 0.51, "cell's_moment_μB": 1.0, "guest's_Hirshfeld_moment_μB": 0.6, "highest_filled_level": {"over_the_film's_valence_edge_eV": 1.27, "share_on_the_guest": 0.51}, "lowest_empty_level": {"over_the_film's_valence_edge_eV": 2.63, "share_on_the_guest": 0.51}, "film's_strain_energy_eV": 3.69, "atoms_within_3.6_Å_of_the_guest_xyz": "N -1.32 0.76 1.33; Si -0.41 2.24 -1.08; Si -0.72 0.45 2.89; O -1.28 -2.71 -0.61; O -0.72 1.56 -2.54; N -0.38 -1.22 2.86; N 2.73 1.73 -0.01; Si -2.30 2.07 1.01; Si 2.75 0.82 -1.60; O 2.94 -0.78 -1.31; Si 0.04 0.30 -3.32; N 2.33 -1.09 2.14; O 0.76 1.14 3.08; O 1.24 -2.92 -1.28; Si -1.69 -2.13 -2.07; N -0.52 -1.37 -3.09; Si 1.01 -2.18 2.46; Si 0.11 -3.54 -0.30; N -1.69 3.12 -0.27; N 0.92 3.30 -1.07"}, "highest_top": {"distance_from_the_lowest_site_Å": 8.9, "film's_bonds_changed_since_then": {"broken": {"Si–O": 1}, "made": {"Si–N": 1}}, "neighbours_Å": "O 2.00, Si 2.40, O 2.60", "guest's_Bader_charge_e": 0.67, "cell's_moment_μB": 1.0, "guest's_Hirshfeld_moment_μB": 0.63, "highest_filled_level": {"over_the_film's_valence_edge_eV": 0.99, "share_on_the_guest": 0.55}, "lowest_empty_level": {"over_the_film's_valence_edge_eV": 2.37, "share_on_the_guest": 0.56}, "film's_strain_energy_eV": 6.32, "atoms_within_3.6_Å_of_the_guest_xyz": "O -1.31 -0.34 -1.47; Si -1.08 0.41 2.10; O 2.29 -0.74 -0.96; N 0.67 0.53 2.61; Si -2.47 0.72 -1.22; Si 1.91 0.09 -2.26; N 0.65 1.25 -2.73; Si 2.02 1.59 2.05; N -1.21 -1.14 2.87; N -1.84 2.33 -1.49; O -3.31 0.40 0.13; O 3.10 0.84 1.03; Si 2.47 -2.26 -0.51"}, "hops": [{"top_eV": 2.77, "neighbours_at_the_top_Å": "N 2.19, Si 2.43, O 2.43, Si 2.91", "next_site_eV": 0.0, "neighbours_there_Å": "O 2.10, Si 2.49", "guest_moves_Å": 6.1, "film's_largest_move_Å": 1.1}, {"top_eV": 2.63, "neighbours_at_the_top_Å": "O 2.12, Si 2.59", "next_site_eV": 1.92, "neighbours_there_Å": "O 1.98, Si 2.49", "guest_moves_Å": 2.5, "film's_largest_move_Å": 2.2}, {"top_eV": 3.21, "neighbours_at_the_top_Å": "O 2.00, Si 2.40, O 2.60", "next_site_eV": 2.19, "neighbours_there_Å": "O 2.11, Si 2.50, Si 2.99", "guest_moves_Å": 3.0, "film's_largest_move_Å": 0.5}, {"top_eV": 2.57, "neighbours_at_the_top_Å": "O 2.33, N 2.47, Si 2.56, N 2.61", "next_site_eV": 1.15, "neighbours_there_Å": "N 2.29, Si 2.54, N 2.56", "guest_moves_Å": 1.3, "film's_largest_move_Å": 1.1}], "film's_bonds_changed_at_the_end": {"made": {"Si–N": 1}}, "lasting_change_in_the_film_eV": 0.0}}, "cell 2": {"search": "6 paths that a learned potential proposed, 578 pulls (209 of them drawing together atoms of the film that had lost a bond) and 17 bands met 140 sites and 40 converged saddles, in 19,272 force calls, of which the last 7,566 gained little or nothing.", "barrier_eV": {"r²SCAN": 3.81, "r²SCAN+rVV10": 3.87, "PBEsol": 3.52, "HSE06": 3.54, "DD-PBE0": 3.47}, "r²SCAN": {"lowest_site": {"film's_bonds_changed": {"broken": {"Si–N": 2, "Si–O": 2}, "made": {"Si–N": 1, "Si–O": 1}}, "neighbours_Å": "O 2.23, Si 2.55, N 2.70", "guest's_Bader_charge_e": 0.6, "cell's_moment_μB": 1.0, "guest's_Hirshfeld_moment_μB": 0.7, "highest_filled_level": {"over_the_film's_valence_edge_eV": 0.58, "share_on_the_guest": 0.46}, "lowest_empty_level": {"over_the_film's_valence_edge_eV": 2.03, "share_on_the_guest": 0.61}, "film's_strain_energy_eV": 2.43, "atoms_within_3.6_Å_of_the_guest_xyz": "O 0.89 -1.89 0.76; Si 2.05 0.10 -1.51; N -0.97 2.43 -0.65; N -2.59 -1.33 1.27; N 0.47 2.43 2.07; Si -2.54 1.68 -1.14; Si 2.63 -1.86 0.55; Si -0.73 3.05 0.98; N -2.89 0.10 -1.61; O 2.43 2.30 0.38; N 1.41 0.03 -3.14; N 3.18 -1.04 -0.85; Si -0.05 -3.04 1.74; O 3.01 -0.83 1.72"}, "highest_top": {"distance_from_the_lowest_site_Å": 7.6, "film's_bonds_changed_since_then": {"broken": {"Si–N": 1}, "made": {"Si–N": 1}}, "neighbours_Å": "N 2.08, O 2.39, Si 2.44, Si 2.63", "guest's_Bader_charge_e": 0.38, "cell's_moment_μB": 1.0, "guest's_Hirshfeld_moment_μB": 0.54, "highest_filled_level": {"over_the_film's_valence_edge_eV": 1.0, "share_on_the_guest": 0.47}, "lowest_empty_level": {"over_the_film's_valence_edge_eV": 2.26, "share_on_the_guest": 0.47}, "film's_strain_energy_eV": 3.85, "atoms_within_3.6_Å_of_the_guest_xyz": "N 0.75 -0.06 1.94; O -2.01 -0.58 -1.16; Si 1.48 1.94 -0.14; Si -2.10 -1.56 0.24; Si 2.29 -0.56 1.41; N 2.69 0.72 0.25; N -1.39 -1.83 1.85; Si -0.52 -0.67 2.85; O 2.21 -1.95 0.52; Si -2.47 0.91 -1.62; N 0.99 2.32 -1.78; N -1.90 2.51 -1.09"}, "hops": [{"top_eV": 2.37, "neighbours_at_the_top_Å": "O 2.12, N 2.30, Si 2.50", "next_site_eV": 1.66, "neighbours_there_Å": "O 2.02, N 2.12, Si 2.53", "guest_moves_Å": 3.7, "film's_largest_move_Å": 1.0, "lesser_sites_passed": 2}, {"top_eV": 2.16, "neighbours_at_the_top_Å": "N 2.05, O 2.24, Si 2.59, Si 2.74", "next_site_eV": 0.99, "neighbours_there_Å": "N 2.10, Si 2.45", "guest_moves_Å": 2.7, "film's_largest_move_Å": 0.7}, {"top_eV": 3.81, "neighbours_at_the_top_Å": "N 2.08, O 2.39, Si 2.44, Si 2.63", "next_site_eV": 2.82, "neighbours_there_Å": "O 2.19, N 2.27, O 2.38, Si 3.06", "guest_moves_Å": 3.3, "film's_largest_move_Å": 0.6}, {"top_eV": 2.98, "neighbours_at_the_top_Å": "O 2.20, O 2.39, N 2.61, Si 2.83", "next_site_eV": 1.86, "neighbours_there_Å": "O 2.25, Si 2.56, N 2.66", "guest_moves_Å": 1.1, "film's_largest_move_Å": 0.6, "lesser_sites_passed": 1}, {"top_eV": 3.68, "neighbours_at_the_top_Å": "Si 2.38, O 2.40, O 2.43, N 2.45", "next_site_eV": 2.79, "neighbours_there_Å": "N 2.22, O 2.42, Si 2.45", "guest_moves_Å": 2.9, "film's_largest_move_Å": 0.6}], "film's_bonds_changed_at_the_end": {"broken": {"Si–N": 1}, "made": {"Si–N": 1}}, "lasting_change_in_the_film_eV": 0.0}}, "cell 3": {"search": "11 paths that a learned potential proposed, 693 pulls (224 of them drawing together atoms of the film that had lost a bond) and 20 bands met 215 sites and 58 converged saddles, in 22,375 force calls, of which the last 7,416 gained little or nothing.", "barrier_eV": {"r²SCAN": 4.62, "r²SCAN+rVV10": 4.61, "PBEsol": 4.06, "HSE06": 4.56, "DD-PBE0": 4.62}, "r²SCAN": {"lowest_site": {"film's_bonds_changed": {"broken": {"Si–N": 2}, "made": {"Si–N": 1}}, "neighbours_Å": "N 2.05, Si 2.52", "guest's_Bader_charge_e": 0.55, "cell's_moment_μB": 1.0, "guest's_Hirshfeld_moment_μB": 0.68, "highest_filled_level": {"over_the_film's_valence_edge_eV": 0.41, "share_on_the_guest": 0.57}, "lowest_empty_level": {"over_the_film's_valence_edge_eV": 1.9, "share_on_the_guest": 0.6}, "film's_strain_energy_eV": 3.19, "atoms_within_3.6_Å_of_the_guest_xyz": "N 0.29 1.92 0.66; Si -2.37 0.83 0.28; Si -0.17 2.16 2.30; O -0.34 -2.49 -1.97; Si 1.27 3.03 -0.11; N -1.11 0.89 2.97; N -0.65 -3.16 0.75; N 3.14 0.43 -1.07; N -3.02 0.63 -1.31; Si -1.31 -3.04 -0.79; Si 2.65 -0.90 -2.04; O 2.18 -2.32 -1.40; N 1.41 2.65 -1.81; N -3.37 -0.45 0.89; N 1.75 0.12 -3.13"}, "highest_top": {"distance_from_the_lowest_site_Å": 3.2, "film's_bonds_changed_since_then": {"broken": {"Si–N": 2}, "made": {"Si–N": 2}}, "neighbours_Å": "N 2.07, N 2.24, Si 2.39, Si 2.64", "guest's_Bader_charge_e": 0.65, "cell's_moment_μB": 1.0, "guest's_Hirshfeld_moment_μB": 0.46, "highest_filled_level": {"over_the_film's_valence_edge_eV": 1.09, "share_on_the_guest": 0.36}, "lowest_empty_level": {"over_the_film's_valence_edge_eV": 2.21, "share_on_the_guest": 0.4}, "film's_strain_energy_eV": 7.22, "atoms_within_3.6_Å_of_the_guest_xyz": "N -1.19 1.69 0.18; N -0.95 0.20 -2.02; Si 1.73 -1.01 -1.30; Si 1.61 -0.78 1.94; Si -1.41 1.71 -1.51; N 2.39 -1.35 0.24; O 0.26 -0.44 2.87; O -1.76 -1.79 1.69; Si -1.32 -0.71 2.85; Si -2.21 1.95 1.48; O 1.20 -2.52 -1.85; Si -1.20 -1.16 -2.92; O -2.19 0.63 2.50; Si 1.71 -2.92 0.58; O 2.18 -0.39 -2.71; N 0.11 -3.51 0.21"}, "hops": [{"top_eV": 4.62, "neighbours_at_the_top_Å": "N 2.07, N 2.24, Si 2.39, Si 2.64", "next_site_eV": 2.47, "neighbours_there_Å": "N 2.12, Si 2.52, N 2.67", "guest_moves_Å": 6.2, "film's_largest_move_Å": 1.3, "lesser_sites_passed": 4}, {"top_eV": 3.81, "neighbours_at_the_top_Å": "N 2.22, Si 2.50, Si 2.51, O 2.63, N 2.67, Si 2.92", "next_site_eV": 3.12, "neighbours_there_Å": "N 2.09, Si 2.37, O 2.47, Si 2.75, Si 2.79", "guest_moves_Å": 1.8, "film's_largest_move_Å": 0.6}, {"top_eV": 3.38, "neighbours_at_the_top_Å": "N 2.15, O 2.23, Si 2.36", "next_site_eV": 2.63, "neighbours_there_Å": "N 2.18, O 2.25, Si 2.45, Si 2.60", "guest_moves_Å": 1.7, "film's_largest_move_Å": 1.2}, {"top_eV": 4.02, "neighbours_at_the_top_Å": "N 2.30, Si 2.45, O 2.59, N 2.68, Si 2.79", "next_site_eV": 3.63, "neighbours_there_Å": "N 2.27, O 2.54, N 2.68, Si 2.74", "guest_moves_Å": 2.1, "film's_largest_move_Å": 0.5}, {"top_eV": 4.01, "neighbours_at_the_top_Å": "N 2.27, O 2.61, Si 2.67, N 2.69", "next_site_eV": 2.66, "neighbours_there_Å": "N 2.33, Si 2.62, N 2.69", "guest_moves_Å": 2.1, "film's_largest_move_Å": 1.6, "lesser_sites_passed": 1}], "film's_bonds_changed_at_the_end": {"broken": {"Si–N": 1}, "made": {"Si–N": 2}}, "lasting_change_in_the_film_eV": -0.72}}}, "doubts": ["Some of these results are doubtful; see the notes after them."], "notes_on_the_results": {"doubts": ["At the lowest site in cell 2, the guest binds to or undoes a flaw of the cell's own (O with 3 bonds), which may hold some of the charge, and may be rarer in a real film.", "At the lowest site in cell 3, the guest binds to or undoes a flaw of the cell's own (N with 2 bonds), which may hold some of the charge, and may be rarer in a real film."]}, "run_times": ["further relaxations at one charge, in r²SCAN at the searches' cutoff, in our DFT code, 3 runs (111 atoms): 964 to 3,416 s each on 16 vCPUs (AMD EPYC, Intel Xeon).", "a stretch of the search for hops, in r²SCAN at the searches' cutoff, in our DFT code, 7 runs (111 atoms): 596 to 3,051 s each on one H100.", "searches for saddles and their ends with a learned potential, and not DFT, 6 runs (111 atoms): 208 to 275 s each on one shared H100.", "saddles from proposed paths, in r²SCAN at the searches' cutoff, in our DFT code, 3 runs (111 atoms): 119 to 426 s each on one H100.", "bands that could complete a lower chain, in r²SCAN at the searches' cutoff, in our DFT code, 4 runs (111 atoms): 79 to 106 s each on one H100.", "single points in r²SCAN, with the search for lower states, in our DFT code, 11 runs (110 to 111 atoms): 68 to 980 s each on 8 vCPUs (AMD EPYC, AMD EPYC 9755, Intel Xeon).", "single points in r²SCAN, then r²SCAN+rVV10, then PBEsol, with the search for lower states, in our DFT code, 7 runs (111 atoms): 131 to 455 s each on 8 vCPUs (AMD EPYC, AMD EPYC 9755, Intel Xeon).", "single points in HSE06, then DD-PBE0, with the search for lower states, in our DFT code, 7 runs (111 atoms): 21 to 40 s each on one H100.", "relaxations of the film with the guest taken out, in r²SCAN at the searches' cutoff, in our DFT code, 3 runs (110 atoms): 131 to 455 s each on 4 vCPUs (AMD EPYC 9755, Intel Xeon)."]}